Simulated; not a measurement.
{"formula": "YCu4Al8", "space_group": "I4/mmm", "property": "relaxed structure and formation energy", "method": {"name": "r²SCAN", "program": "dft", "known_error": "On alloys and other crystals with few anions or none in our tests, it missed measured formation enthalpies by 0.05 eV per atom and volumes by 1.5% on average."}, "notes": ["A learned potential took the relaxation's first steps, and DFT finished it. No distortion of lower symmetry was looked for, except any that an order of spins or orbitals brings, so the crystal may be unstable against one.", "The hull is built from a list of measured and predicted phases of these elements, in the same method. Most of those were relaxed by a learned potential and then loosely by DFT, which in a few left the potential's cell as it was.", "In our tests the cohesive energies of 22 transition metals missed by 0.4 eV per atom on average, and a compound carries its elements' errors in proportion.", "The states at the Fermi level are averaged over about 0.1 eV.", "A label such as Al1 counts that element's sites, in the structure's order.", "The formation energy is relative to hcp Y (ferromagnetic in r²SCAN, unlike the real metal; the moments lower it by about 40 meV per atom), fcc Cu and fcc Al.", "Our list of phases has no other structure of this formula, so none was compared."], "structure": {"cell": {"a": 8.735, "c": 5.098}, "sites": [["Y", "2a", 0, 0, 0], ["Cu", "8f", 0.25, 0.25, 0.25], ["Al", "8i", 0.3481, 0, 0], ["Al", "8j", 0.2802, 0.5, 0]], "relaxed_in": "r²SCAN", "before_relaxation": {"source": "a calculated one from the Materials Project", "space_group": "I4/mmm", "cell": {"a": 8.736, "c": 5.095}, "sites": [["Y", "2a", 0, 0, 0], ["Cu", "8f", 0.25, 0.25, 0.25], ["Al", "8i", 0.3483, 0, 0], ["Al", "8j", 0.281, 0.5, 0]]}}, "values": {"formation_energy_eV_per_atom": -0.339, "energy_above_hull_meV_per_atom": 0, "cohesive_energy_eV_per_atom": 4.07, "band_gap_eV": 0.0, "states_at_fermi_level_per_eV_per_atom": 0.25, "unenhanced_sommerfeld_coefficient_mJ_per_K2_per_mol_of_atoms": 0.59, "density_g_per_cm3": 4.77, "volume_Å3_per_atom": 14.96, "magnetic_order": "none", "dimensions_of_bonding": 3, "is_polar": false, "nearest_neighbours_Å": {"Cu–Al": 2.54, "Al–Al": 2.65, "Y–Al": 3.04}, "neighbours": {"Y": "12 Al (4 at 3.04 and 8 at 3.19 Å) and 8 Cu at 3.34 Å", "Cu": "8 Al (4 at 2.54 and 4 at 2.67 Å), 2 Cu at 2.55 Å and 2 Y at 3.34 Å [icosahedron]", "Al1": "9 Al (1 at 2.65, 4 at 2.78 and 4 at 3.17 Å), 4 Cu at 2.67 Å and 1 Y at 3.04 Å", "Al2": "4 Cu at 2.54 Å, 6 Al (2 at 2.72 and 4 at 2.78 Å) and 2 Y at 3.19 Å [distorted icosahedron]"}, "lowest_mixture_of_other_formulas": [{"formula": "YCu5Al7", "space_group": "Imm2", "share_of_atoms": 0.5, "formation_energy_eV_per_atom": -0.376, "structure_is_from": "the Materials Project"}, {"formula": "CuAl2", "space_group": "Fm-3m", "share_of_atoms": 0.346, "formation_energy_eV_per_atom": -0.211, "structure_is_from": "the Materials Project"}, {"formula": "YAl3", "space_group": "P6_3/mmc", "share_of_atoms": 0.154, "formation_energy_eV_per_atom": -0.468, "structure_is_from": "the Materials Project"}], "energy_above_that_mixture_meV_per_atom": -6}, "notes_on_the_results": {"notes": ["The relaxed crystal is itself among the listed phases, one from the Materials Project, and the Materials Project or the COD lists a sample in its space group.", "No lower state came from starting with parallel spins."]}, "run_times": {"relaxation_and_ground_state": ["r²SCAN single point, 5 runs (13 atoms): from 4 s (160 k-points, light settings) to 14 s (160 k-points, spin-polarised, light settings) on 4 vCPUs (AMD EPYC), summing to 47 s.", "r²SCAN relaxation (13 atoms, 180 k-points, 4 steps): 11 s on 16 vCPUs (AMD EPYC).", "r²SCAN single point with band energies (13 atoms, 256 k-points, bands at 140 k-points): 9 s on 16 vCPUs (Intel Xeon).", "Together these used 8.5 vCPU-minutes."]}}